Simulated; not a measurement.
{"formula": "NaSi3BO8", "space_group": "P-1", "property": "a first look at the mean thermal expansion and, from orthorhombic up, each axis's", "method": {"name": "quasi-harmonic phonons in a learned potential, starting from the crystal as relaxed in r²SCAN", "program": "the learned potential PET-OMat", "settings": {"potential": "PET-OMat"}, "run_in": "PET-OMat", "by_quantity": ["bulk modulus: PET-OMat, Reuss's bound at 300 K, on a structure that the potential relaxed and DFT didn't", "Grüneisen parameter: PET-OMat, quasi-harmonic to first order, on a structure that the potential relaxed and DFT didn't, at 300 K", "heat capacity: PET-OMat, quasi-harmonic to first order, at constant pressure, on a structure that the potential relaxed and DFT didn't, at 300 K", "linear thermal expansion: PET-OMat, quasi-harmonic to first order, on a structure that the potential relaxed and DFT didn't, at 300 K; a mean over directions", "mean linear thermal expansion: PET-OMat, quasi-harmonic to first order, on a structure that the potential relaxed and DFT didn't; a mean over directions"], "in_general": "The potential, not DFT, relaxes the crystal, whose phonons are calculated with it pulled and pushed. Grüneisen's relation gives the expansion, at the volume of 0 K. A potential's phonons can change erratically with strain. Which axis expands most is often wrong. The potential gives the forces and stresses. Our own scripts relax the crystal and take its compliance and force constants by finite differences, phonopy interpolates those, and the scripts sum over the modes.", "caveats": ["This first-order formula was chosen here over the full quasi-harmonic one because it matched measured expansions better, and this crystal may have been among those compared."]}, "values": {"mean_linear_thermal_expansion_at_300_K_by_a_learned_potential_in_10⁻⁶/K": 4.6, "mean_linear_thermal_expansion_from_300_to_1000_K_by_a_learned_potential_in_10⁻⁶/K": 6.3, "mean_Grüneisen_parameter_at_300_K_by_a_learned_potential": 0.39, "thermal_pressure_coefficient_at_300_K_by_a_learned_potential_in_MPa/K": 0.84, "Reuss_bulk_modulus_at_300_K_by_a_learned_potential_in_GPa": "60.7 (and 65.1 at 0 K without vibrations)", "heat_capacity_at_constant_pressure_at_300_K_by_a_learned_potential_in_J/(K·mol_of_atoms)": 15.4, "thermal_expansion_along_a_at_300_K_by_a_learned_potential_in_10⁻⁶/K": null, "thermal_expansion_along_b_at_300_K_by_a_learned_potential_in_10⁻⁶/K": null, "thermal_expansion_along_c_at_300_K_by_a_learned_potential_in_10⁻⁶/K": null}, "structure": {"cell": {"a": 6.818, "b": 7.194, "c": 7.441, "alpha": 115.37, "beta": 100.68, "gamma": 107.03}, "sites": [["Na", "2i", 0.1322, 0.2629, 0.2483], ["Si", "2i", 0.2096, 0.8161, 0.1964], ["Si", "2i", 0.3192, 0.8028, 0.6009], ["Si", "2i", 0.3541, 0.5471, 0.8192], ["B", "2i", 0.2216, 0.173, 0.8523], ["O", "2i", 0.0035, 0.143, 0.8722], ["O", "2i", 0.2035, 0.7085, 0.3491], ["O", "2i", 0.2119, 0.9427, 0.7492], ["O", "2i", 0.2349, 0.6506, 0.982], ["O", "2i", 0.2721, 0.2801, 0.7303], ["O", "2i", 0.2748, 0.571, 0.6101], ["O", "2i", 0.3827, 0.3103, 0.0735], ["O", "2i", 0.4181, 0.0619, 0.3256]], "relaxed_in": "r²SCAN", "starting_structure": "a measured one from the Crystallography Open Database"}, "notes_on_the_results": {"notes": ["Thermal expansion, quasi-harmonic to first order, in the learned potential PET-OMat, which learned PBE. The potential itself relaxed the crystal, to 11.80 Å³ per atom, and every value here is for that structure, which DFT didn't relax. The phonons are on a dense mesh, with the crystal pulled and pushed a little. This tool gives the axes only where the symmetry is clearly orthorhombic or higher. It leaves out electrons, spins, defects, melting and other changes of phase, and any anharmonicity beyond the modes' shift with strain.", "At 300 K the mean linear coefficient is 4.6 × 10⁻⁶/K. The mean coefficient is 1.5 at 100 K, 3.4 at 200 K, 5.4 at 400 K, 6.0 at 500 K, 6.6 at 700 K, 7.0 at 1000 K and 7.2 at 1300 K, and averages 6.3 from 300 to 1000 K. The modes and the stiffness are kept as at 0 K, so a real crystal's coefficient usually rises further when hot.", "At 300 K the coefficient is the mean Grüneisen parameter, 0.39, times the heat capacity, 2.14 J/(K cm³), over three times the bulk modulus, 61.5 GPa by Reuss's bound, all at the volume that zero-point motion gives at 0 K. The first two multiply to the thermal pressure coefficient, by which the pressure rises at fixed volume: 0.84 MPa/K.", "The lowest third of the modes, at 174 cm⁻¹ on average and with 60% of their kinetic energy on O, have a Grüneisen parameter of 0.49, and add 2.9 × 10⁻⁶/K to the mean coefficient. For the middle third (458 cm⁻¹, 72% on O) those are 0.25 and 1.1, and for the highest (956 cm⁻¹, 53% on O) 0.44 and 0.6.", "Modes with a negative Grüneisen parameter, which stiffen as the crystal swells, take 1.6 × 10⁻⁶/K from the mean coefficient, which is 26% of what the rest adds. They lie at 80 cm⁻¹ on average, with 56% of their kinetic energy on O.", "Zero-point motion changes the static crystal's volume by +0.87%, and warming to 300 K by a further +0.20%. That takes the bulk modulus from the static crystal's 65.1 GPa to 60.7. The heat capacity at 300 K is 15.3 J/(K·mol of atoms) at constant volume, and 15.4 at constant pressure."]}, "run_times": {"this_calculation": ["The learned potential PET-OMat, relaxation (26 atoms): 18 s on 4 vCPUs (AMD EPYC).", "The learned potential PET-OMat, relaxation, and quasi-harmonic phonons in supercells (26-atom unit cell): 4.1 min on 4 vCPUs (AMD EPYC).", "Together these used 18 vCPU-minutes."]}}